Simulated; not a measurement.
{"formula": "SrSiO3", "space_group": "P2_1/c", "property": "point defect", "of": {"defect": "N on O's site", "site": ["O", "4e", 0.318, 0.0596, 0.5422]}, "method": {"name": "r²SCAN supercell at one k-point, searched from several starting structures in PBEsol, relaxed in VASP, given its energies by single points in our DFT code, corrected for its size, and set against HSE06's band edges", "program": "VASP 6.6.1 for the supercells' structures, with our DFT code for their energies, our DFT code for the band edges and the permittivity, and pydefect 0.10.1 for the correction", "known_error": "Twenty-four acceptors' levels were 0.26 eV from measured ones on average, and mostly too deep; formation energies were 0.5 eV off for Schottky and Frenkel pairs, nearly all in halides, and a like calculation of neutral oxygen vacancies was 0.8 eV off. All those tests but the oxygen vacancies' had VASP's energies for the supercells, and not our DFT code's. The cells weren't relaxed again in our DFT code, which would usually change the energies only slightly. A capture's relaxation and emission peak are more sensitive to that."}, "notes": ["The remaining notes are on the crystal's structure and ground state.", "The measured crystal that matches it was made under high pressure, and may be only metastable at normal pressure.", "A real form can lie above another if it is made at high pressure or temperature. DFT can also misrank two forms, as r²SCAN puts rutile above anatase, and hcp Co above bcc.", "The gap in r²SCAN is typically 20 to 30% too narrow, by our tests."], "caution": "Some of these results are doubtful; see the notes after them.", "values": {"host_band_gap_eV": 6.51, "stable_charges": null, "transition_levels": [{"charges": "+3/+2", "above_valence_band_eV": null, "below_conduction_band_eV": null}, {"charges": "+2/+1", "above_valence_band_eV": null, "below_conduction_band_eV": null}, {"charges": "+1/0", "above_valence_band_eV": null, "below_conduction_band_eV": null}, {"charges": "0/-1", "above_valence_band_eV": 2.23, "below_conduction_band_eV": 4.28}], "formation_energy_with_fermi_level_at_valence_band_top_eV": {"+3": null, "+2": null, "+1": null, "0": 2.39, "-1": 4.62}, "formation_energy_with_fermi_level_in_mid_gap_eV": 1.37, "growth_for_these_energies": {"favours_the_defect": "most", "chemical_potentials_from_elements_at_0_K_eV": {"N": -1.03, "O": -3.88}, "in_equilibrium_with": ["N₂ gas at 1000 K and 1 bar", "solid Sr₂SiO₄ from the Materials Project", "solid Si₃N₄ from the Materials Project"]}, "unpaired_electrons": {"+3": null, "+2": null, "+1": 0, "0": 1, "-1": 0}, "capture_of_a_carrier": {"charge_before": 0, "captures": "electron", "zero_phonon_line_eV": 4.28, "relaxation_energy_eV": 1.36, "mean_phonon_energy_meV": 82, "huang_rhys_factor": null, "classical_barrier_to_nonradiative_capture_eV": null, "emission_peak_if_radiative_eV": 2.92, "emission_width_at_300_K_eV": 0.82}}, "structure": {"cell": {"a": 7.476, "b": 6.079, "c": 13.487, "beta": 117}, "sites": [["Sr", "4e", 0.2151, 0.0994, 0.1256], ["Sr", "4e", 0.2565, 0.5907, 0.3404], ["Si", "4e", 0.1586, 0.0881, 0.4081], ["Si", "4e", 0.4505, 0.6498, 0.1183], ["O", "4e", 0.0122, 0.6163, 0.8529], ["O", "4e", 0.0564, 0.176, 0.8997], ["O", "4e", 0.3072, 0.0898, 0.3441], ["O", "4e", 0.318, 0.0596, 0.5422], ["O", "4e", 0.3979, 0.629, 0.5471], ["O", "4e", 0.4333, 0.6737, 0.2312]], "relaxed_in": "r²SCAN", "starting_structure": "a measured one from the Crystallography Open Database"}, "ground_state": {"method": "r²SCAN", "program": "our DFT code", "energy_above_hull_meV_per_atom": 26, "magnetic_order": "none"}, "notes_on_the_results": {"notes": ["Charges from +3 to −1 were calculated, in a supercell of 80 atoms whose images lie 9.6 Å apart. There, at one mean-value k-point, away from Γ, VASP relaxed 18 defect structures with PBEsol, and then, with r²SCAN, the best at each charge that the defect held. A relaxation stops, often at its first step in the second functional, once it is predicted to gain under 4 meV more in the first or 8 meV in the second, and that gain is counted. One that runs out of steps may have up to 50 meV left. The size correction (after Kumagai and Oba) uses a static permittivity of 7.5 to 10.2 by axis. Of three sites it is on the one that is lowest at a charge of −1, by 0.95 and 1.30 eV in PBEsol. Its other charges were started only there, and on another site its levels may differ. Of the six sites that O has, only three were calculated.", "Aligned by the mean electrostatic potential, HSE06's valence-band top lies 0.81 eV below r²SCAN's, and its conduction-band bottom 0.22 eV above r²SCAN's, whose gap is 5.48 eV with the supercell's settings. Unless it is said below, a deep level stays put while those edges move, so its depth changes by that edge's shift.", "The formation energies and levels are from single points in our DFT code with r²SCAN, at the same k-point, on the structures that VASP relaxed: the perfect cell's and the defect's at charges of +3, +2, +1, 0 and −1. The elements' energies are our DFT code's too, as the chemical potentials are. The structures, the spins, the orbitals that decide which states count and the relaxation that follows a capture are VASP's. So are r²SCAN's own gap and band edges above, and the energy by which the perfect crystal traps a carrier, which therefore compares only roughly with the energies here.", "At a charge of −1, it has 2 Si at 1.66 Å and 1 Sr at 2.51 Å, where O had 2 Si at 1.66 Å and 1 Sr at 2.64 Å. At a charge of 0, with one unpaired electron and 73% of the atoms' spin on one N, it has 2 Si at 1.73 Å, where O had 2 Si at 1.66 Å. At a charge of +2, with one unpaired electron and 67% of the atoms' spin on one N, it has 1 O at 1.40 Å and 1 Si at 1.79 Å, where O had 2 Si at 1.66 Å (of which 1 Si is now 2.46 Å away), and lies 0.9 Å off the site, and 2 O atoms have moved 1.2 to 1.4 Å towards the defect's site. At a charge of +3, it has 2 O at 1.42 to 1.47 Å and 1 Si at 1.85 Å, where O had 2 Si at 1.66 Å (of which 1 Si is now 2.42 Å away), and lies 1.0 Å off the site, and 3 O atoms have moved 1.2 to 1.3 Å towards the defect's site.", "At a charge of 0 the defect can capture an electron from the conduction-band bottom, which frees 4.28 eV. The atoms then move, by 2.9 amu^½ Å in mass-weighted distance, and give 1.36 eV to phonons, so the emission peaks at 2.92 eV. Of that relaxation, 0.46 eV is the correction for the cell's size, mostly for the ions' polarisation beyond it. The motion and its forces are only those within the cell. By the forces that set off that motion, the phonons' mean energy is 82 meV. That makes the band 0.79 eV wide at half its height in the cold, and 0.82 eV at 300 K. The classical barrier to capture and the Huang–Rhys factor are too sensitive to the small forces that were left on the initial structure to be given. Any error in HSE06's gap passes into these energies. Stiff modes rule the phonons' mean energy, so a Huang–Rhys factor made from it would be a lower bound. The electron is taken from its band's edge, though by this method it first traps itself in this crystal, by perhaps 0.17 eV, which would lower the zero-phonon line by as much. In our tests in GaN, this method's emission peaks were 0.15 to 0.9 eV too low.", "The closed shell at a charge of +1 came out unstable beside a stable open one, from whose structure it wasn't started. So a lower form or spin of it may have been missed, and its energy and levels aren't settled.", "These numbers aren't settled, and are only for information. With the Fermi level at the valence-band top, the formation energy came out at 2.19 eV at a charge of +1.", "N₂ and O₂ are taken as no richer than at 1000 K and 1 bar, and all else is at 0 K. With the Fermi level near enough to the valence-band top, or less than 1.89 eV below the conduction-band bottom, its energy is below zero, so it would form until it had pushed the Fermi level back.", "The size correction reaches 1.9 eV, so the energy at a charge of +3 is less sure. By this method, the last hole at a charge of +3 is bound hardly more deeply, if at all, than one that traps itself in the perfect crystal, which gains 1.01 eV with its self-interaction avoided. So it may belong or pass to the host, and that charge may not be stable. Its structure at a charge of +1 isn't described here, and may differ by bonds that are broken or made. Only the nearest neighbours are listed, so longer bonds may be left out. HSE06 often makes so wide a gap too narrow, by a few tenths of an eV or, in the widest, by over 2 eV, so levels may lie further from one edge or both than is given, and one just inside the true gap may be missed. The edges' error also passes into the formation energies of charged states, and of those with a shallow or localised carrier.", "With two or more holes, this defect may have a lower structure than the search found, since the atoms around it can then bond or move in more ways than were tried. So the values that this is likeliest to change aren't given, and the others are for the structures that were found.", "The remaining notes are on the crystal's structure and ground state.", "The crystal lies 26 meV per atom above another structure of this formula, a measured one (COD 2006166) in space group C2/c."]}, "run_times": {"this_property": ["Our DFT code, r²SCAN single point (40 atoms, 18 k-points): 12 s on 4 vCPUs (AMD EPYC 9R45).", "Our DFT code, HSE06 single point with band energies (40 atoms, 12 k-points, bands at 1 k-point): 93 s on 16 vCPUs (Intel Xeon).", "Our DFT code, r²SCAN single point with band energies (40 atoms, 36 k-points, bands at 4 k-points): 27 s on 4 vCPUs (Intel Xeon 6975P-C).", "Our DFT code, r²SCAN DFPT Γ-point phonons, permittivity and Born charges with their ground state (40 atoms, 18 k-points, further k-points of its own for the field's response): 2.2 min on 16 vCPUs (AMD EPYC).", "pydefect, finite-size charge corrections, 21 runs: 1 to 4 s each on 4 vCPUs, summing to 55 s.", "Our DFT code, r²SCAN single point, 6 runs (80 atoms, 1 k-point): from 25 s (charged cell) to 97 s (spin-polarised) on 4 vCPUs (Intel Xeon), summing to 4.5 min.", "Its runs, timed or not, include those on the perfect crystal, and any on an element, but not those behind its hull of competing phases."]}}